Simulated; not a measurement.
{"formula": "CaGa2Se2S2", "space_group": "Cccm", "property": "spin–orbit splittings at the band edges", "method": {"name": "r²SCAN with spin–orbit coupling", "program": "dft", "known_error": "In our tests on 11 semiconductors with no atom heavier than tellurium, r²SCAN's split-off energies were typically 5% under the measured ones (in Carrier and Wei, arXiv:cond-mat/0403409), while its gaps are usually too narrow, and its spin splittings have had only one test against measurement (Sakano et al., arXiv:1205.3005)."}, "notes": ["The bands, and so the gap, were made self-consistent with spin–orbit coupling, with no atom moved.", "The crystal has an inversion, which with time reversal keeps every level twofold, so no band's spins are split.", "Coordinates of k are in the reciprocal axes of the conventional cell.", "The remaining notes are on the crystal's structure and ground state.", "The gap in r²SCAN is typically 20 to 30% too narrow, by our tests."], "values": {"r²SCAN_gap_without_the_coupling_eV": 2.51, "r²SCAN_gap_with_the_coupling_eV": 2.5, "valence_top_at": "near k = (0, 0, 0.46)", "conduction_bottom_at": "zone-boundary point k = (0, 1, 0)", "valence_spin_splitting_meV": 0, "valence_spin_splitting_coefficient_α_eV_Å": 0, "conduction_spin_splitting_meV": 0, "conduction_spin_splitting_coefficient_α_eV_Å": 0}, "structure": {"cell": {"a": 6.151, "b": 10.513, "c": 10.366}, "sites": [["Ca", "4a", 0, 0, 0.25], ["Ga", "8l", 0.0088, 0.2627, 0], ["Se", "8l", 0.2326, 0.9226, 0], ["S", "8k", 0.25, 0.25, 0.168]], "relaxed_in": "r²SCAN", "starting_structure": "a calculated one, made by putting other elements into a structure from the Materials Project or the Crystallography Open Database and relaxing it with the learned potential PET-OMat"}, "ground_state": {"method": "r²SCAN", "program": "dft", "energy_above_hull_meV_per_atom": 27, "magnetic_order": "none"}, "notes_on_the_results": {"notes": ["Without the coupling, neither edge is a threefold level that lies clear of the other bands, so no split-off energy is given."]}, "run_times": {"this_property": ["r²SCAN+SOC single point with band energies (14 atoms, 32 k-points, with a search for the band edges over many further k-points): 16 s on 16 vCPUs (AMD EPYC)."]}}